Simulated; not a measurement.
{"formula": "Os", "space_group": "P6_3/mmc", "property": "relaxed structure and ground state", "method": {"name": "AM05", "program": "VASP 6.6.1", "in_general": "The crystal is relaxed with density functional theory in VASP, a plane-wave PAW code, using AM05, a GGA functional, with spin. DFT starts from a learned potential's guess (PET-MAD or PET-OMat) where that lies near the starting structure, and from the starting structure too where the guess goes far. A few collinear magnetic orders are tried wherever a moment survives, and the relaxation keeps the starting symmetry unless such an order lowers it. All this is at 0 K, for perfectly ordered crystals, without zero-point energy, spin–orbit coupling, a Hubbard U or long-range dispersion forces. VASP gives the energies, forces and stresses, and our own optimiser moves the atoms and the cell, with the stress corrected for the finite cutoff."}, "structure": {"cell": {"a": 2.722, "c": 4.3}, "sites": [["Os", "2c", "1/3", "2/3", 0.25]], "relaxed_in": "AM05", "starting_structure": "a measured one from the Crystallography Open Database", "before_relaxation": {"space_group": "P6_3/mmc", "cell": {"a": 2.734, "c": 4.32}, "sites": [["Os", "2c", "1/3", "2/3", 0.25]]}}, "values": {"volume_Å3_per_atom": 13.79, "density_g_per_cm3": 22.9, "formation_energy_eV_per_atom": 0.0, "band_gap_eV": 0.0, "magnetic_order": "none"}, "measured": ["Measured at an unlisted temperature: a = 2.734 Å and c = 4.320 Å (Zapiski Vserossijskogo Mineralogicheskogo Obshchestva 127, 41, 1998; COD 9017843). The relaxed volume is 1.3% smaller."], "notes_on_the_results": {"notes": ["Relaxed Os: space group P6_3/mmc, 2 atoms in the primitive cell, 13.79 Å³ per atom, 22.90 g/cm³", "Neighbours: Os has 12 Os (6 at 2.66 and 6 at 2.72 Å) [anticuboctahedron].", "Formation energy: 0.000 eV per atom, from hcp Os (space group P6_3/mmc).", "Magnetism: no moments. No lower state came from starting with parallel spins.", "Band gap (AM05): none, so it is a metal. The density of states at the Fermi level, averaged over about 0.1 eV, is 0.57 per eV per atom."]}, "run_times": {"this_calculation": ["VASP, AM05 single point, 3 runs (2 atoms, light settings): from 10 s (245 k-points, spin-polarised) to 18 s (1,764 k-points) on 16 vCPUs (AMD EPYC), summing to 42 s.", "The learned potential PET-OMat, finite-difference Hessian to precondition DFT's relaxation, 2 runs (2 atoms): 8 to 9 s each on 4 vCPUs (AMD EPYC).", "VASP, AM05 relaxation, 2 runs (2 atoms, 2 steps): 19 s (2,025 k-points) and 25 s (5,200 k-points) on 16 vCPUs.", "VASP, AM05 single point with band energies (2 atoms, 1,764 k-points, bands at 300 k-points): 23 s on 16 vCPUs (Intel Xeon).", "Together these used 30 vCPU-minutes."]}}